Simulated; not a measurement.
{"formula": "PdAuSe4", "space_group": "C2/m", "property": "Bader charges", "method": {"name": "r²SCAN, with Bader's analysis of the density", "program": "our DFT code", "known_error": "In our tests on over 100 crystals, our DFT code's and VASP's mean charges of an element differed by 0.01 e in the median, and by about 0.3 e at most, in perchlorates, where our DFT code's match a calculation with all the electrons."}, "notes": ["Sites are numbered by element in the order of the structure's list, and are given only where an element's atoms differ by 0.05 e or more.", "A Bader charge is not an oxidation state: in a salt it's usually smaller, and in an alloy it also counts how the atoms share the space.", "Our own script averages the atoms' charges, and gives any maximum of the density on a bond between two like atoms of a non-metal or metalloid to those atoms.", "Electrons between the atoms, as in an electride, count as an atom's unless the density has a maximum there.", "The values leave out spin–orbit coupling."], "caution": "The crystal's structure or ground state is in some doubt; see the notes after the results.", "values": {"mean_charges_e": {"Pd": 0.29, "Au": 0.11, "Se": -0.1}, "charges_of_unlike_sites_e": {"Se1": -0.05, "Se2": -0.14}, "mean_basin_volumes_Å3": {"Pd": 16.0, "Au": 20.4, "Se": 22.3}}, "structure": {"cell": {"a": 11.923, "b": 3.801, "c": 6.709, "beta": 124.31}, "sites": [["Pd", "2a", 0, 0, 0], ["Au", "2d", 0, 0.5, 0.5], ["Se", "4i", 0.1526, 0, 0.8489], ["Se", "4i", 0.3754, 0, 0.7019]], "relaxed_in": "r²SCAN", "starting_structure": "a calculated one from the Alexandria database"}, "ground_state": {"method": "r²SCAN", "program": "our DFT code", "energy_above_hull_meV_per_atom": 70, "magnetic_order": "none"}, "notes_on_the_results": {"notes": ["The remaining notes are on the crystal's structure and ground state.", "Another structure of this formula, one built by analogy with a form of PdAuTe₄, in space group P2/m, lies 66 meV per atom below the crystal."]}, "run_times": {"this_property": ["Our DFT code, r²SCAN single point with Bader charges (6 atoms, 675 k-points): 57 s on 4 vCPUs (Intel Xeon)."]}}